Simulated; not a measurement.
{"formula": "BaCa3Se4", "space_group": "P6_3/mmc", "property": "band gap under pressure", "method": {"name": "r²SCAN+rVV10, from cells of slightly less and more volume with the shape and atoms relaxed, at 0 K", "program": "dft", "known_error": "In our tests of r²SCAN on nine mostly stiff crystals without moments, the gap's dE/d ln V was on average 1.0 eV from the measured one and its dE/dP 7 meV per GPa, though a soft crystal's error per GPa can be many times that."}, "notes": ["The remaining notes are on the crystal's structure and ground state.", "The gap in r²SCAN+rVV10 is typically 20 to 30% too narrow, by our tests."], "values": {"gap_slope_with_pressure_meV_per_GPa": -37.1, "gap_slope_with_log_volume_eV": 1.83, "least_direct_gap_slope_with_log_volume_eV": 1.11, "hydrostatic_bulk_modulus_GPa": 49.4}, "structure": {"cell": {"a": 4.267, "c": 28.421}, "sites": [["Ba", "2c", "1/3", "2/3", 0.25], ["Ca", "2a", 0, 0, 0], ["Ca", "4f", "1/3", "2/3", 0.6181], ["Se", "4e", 0, 0, 0.1768], ["Se", "4f", "1/3", "2/3", 0.0591]], "relaxed_in": "r²SCAN+rVV10", "starting_structure": "a calculated one from the Alexandria database"}, "ground_state": {"method": "r²SCAN+rVV10", "program": "dft", "energy_above_hull_meV_per_atom": 37, "band_gap_eV": 2.18, "magnetic_order": "none"}, "notes_on_the_results": {"notes": ["With 2% less and more volume (steps of 0.02 in ln V), and the shape and atoms relaxed, the pressure changes by +1.03 and −0.95 GPa, which is a bulk modulus of 49.4 GPa. Each 1% of volume changes a by 0.35% and c by 0.30%.", "The r²SCAN+rVV10 gap changes by −38 meV when squeezed and by +35 meV when stretched, so dE/d ln V is 1.83 eV and dE/dP is −37.1 meV per GPa.", "The least direct gap changes by −23 meV when squeezed and by +21 meV when stretched, so its dE/d ln V is 1.11 eV and its dE/dP is −22.5 meV per GPa."]}, "run_times": {"this_property": ["r²SCAN+rVV10 relaxation in a fixed cell, 5 runs (16 atoms, 162 k-points): from 16 s (1 step) to 29 s (2 steps) on 16 vCPUs (Intel Xeon), summing to 1.7 min.", "r²SCAN+rVV10 single point with band energies, 3 runs (16 atoms, 27 k-points, bands at 21 k-points): 9 to 14 s each on 16 vCPUs (Intel Xeon), summing to 32 s.", "Together these used 36 vCPU-minutes."]}}